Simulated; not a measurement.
{"formula": "La6Mg23Ir", "space_group": "Fm-3m", "property": "optical response and colour of a metal", "method": {"name": "r²SCAN", "program": "dft", "known_error": "In our tests on 21 metals, its reflectance near 633 nm missed the measured one by 4 percentage points in the median, but by 19 to 28 in copper, TiN and AuAl₂, and in an earlier test by 38 in VN."}, "notes": ["The spectrum is that of independent particles, without local fields or spin–orbit coupling. The free electrons' damping isn't calculated, but taken as 0.1 eV. The transitions between bands are smeared by 0.1 eV, and their lifetimes, which would smooth peaks and dips, are left out.", "A reflectance is a flat surface's at normal incidence, and the colour is that of its mirror reflection in daylight. They and ε are means over polarisations. The film is free-standing and has that mean ε, and the sunlight is AM1.5G. The sphere is far smaller than the wavelength, and a value for a range is a mean over photon energy. The dip is the lowest clear local minimum from 390 to 750 nm, and its place is only rough.", "r²SCAN misplaces the f levels of La, so the transitions from or to them are unreliable.", "The lowest plasmon is taken as the first energy at which ε₁ rises through zero with an ε₂ under 2, or under 5 if that zero is sharp. The strongest peak of energy loss can lie far higher. Over 8 eV ε₁ often grazes zero, so the plasmon can be many eV wide, and another zero could have counted. Its energy hasn't been tested against measurement."], "structure": {"cell": {"a": 14.648}, "sites": [["La", "24e", 0.3024, 0, 0], ["Mg", "4a", 0, 0, 0], ["Mg", "24d", 0, 0.25, 0.25], ["Mg", "32f", 0.1215, 0.1215, 0.1215], ["Mg", "32f", 0.3263, 0.3263, 0.3263], ["Ir", "4b", 0.5, 0.5, 0.5]], "relaxed_in": "r²SCAN", "starting_structure": "a guess, made by putting other elements into another crystal's structure, and relaxing or resizing it with learned potentials"}, "values": {"unscreened_plasma_energy_of_free_electrons_eV": 2.08, "lowest_plasmon_eV": 10.9, "interband_onset_eV": null, "reflectance_percent": {"450 nm": 60, "550 nm": 70, "633 nm": 72, "650 nm": 71}, "permittivity_at_633_nm": {"ε1": -16, "ε2": 20}, "dip_in_reflectance": {"wavelength_nm": 440, "reflectance_percent": 59}, "interband_ε2": {"0.5 eV": 83, "0.75 eV": 77, "1 eV": 58, "1.25 eV": 38, "1.5 eV": 32, "2 eV": 19, "3 eV": 10, "5 eV": 3.3}, "plasmonic_quality_−ε1/ε2_at_633_nm": 0.8, "colour_CIELAB": {"L*": 87, "a*": -1, "b*": 7, "C*": 7}, "sunlight_absorbed_by_an_opaque_piece_percent": 30, "daylight_through_a_10_nm_film_percent": 26, "absorption_of_a_small_sphere_in_water_um2_per_um3": {"400 to 700 nm": 18, "700 to 1350 nm": 3.6}, "mean_interband_ε2_from_800_to_2500_nm": 55}, "ground_state": {"method": "r²SCAN", "program": "dft", "energy_above_hull_meV_per_atom": 0, "magnetic_order": "none"}, "notes_on_the_results": {"notes": ["The mean ε₁ first rises through zero at 0.60 eV, but with an ε₂ of 79 that is too damped to count as a plasmon. The lowest zero that is sharp, or has little loss, is the plasmon at 10.90 eV.", "The mean ε₂ of the transitions between bands is already over 1 at 0.3 eV, the lowest energy that is looked at, so no onset is given. A clear window, in which it stays under 1 just above the plasmon, is looked for only where the plasmon lies under 5 eV.", "The absorption of a small sphere of it in water has no strong, clear peak between 0.5 and 5 eV, but rises to 158 μm² per μm³ by 5 eV. The sphere's plasmon needs ε₁ near −3.5 and a small ε₂."]}, "run_times": {"this_property": ["r²SCAN single point with independent-particle optics (30 atoms, 5×5×5 k-mesh, 451 bands, k·p interpolation between the k-points): 94 s on 16 vCPUs (Intel Xeon)."]}}